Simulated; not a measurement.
{"formula": "LiTlUS3", "space_group": "Cmcm", "property": "refractive index and optical absorption", "method": {"name": "r²SCAN by independent particles, moved to HSE06's gap, without excitons, local fields, phonons or spin–orbit coupling", "program": "dft", "known_error": "In our test on PbTe, whose gap spin–orbit coupling nearly closes, this method falsely made it a solar cell of 28% efficiency."}, "notes": ["Spin–orbit coupling, which is left out, splits a partly filled f shell, and may change the gap and this spectrum markedly.", "The onsets share the error of HSE06's gap. We have no test on such magnets, and in our tests on four magnetic dioxides of actinides HSE06 missed the measured gap by 0.3 eV on average.", "Coordinates of k are in the reciprocal axes of the conventional cell.", "The remaining notes are on the crystal's structure and ground state.", "A partly filled 5f shell has several states in r²SCAN, and a calculation can end in one that is up to 0.1 eV per atom above the lowest, with another gap and another ranking of the magnetic orders.", "The ground state's moments on uranium are the spins alone, without the orbital moments that spin–orbit coupling brings. The real moments on uranium, and their order, may be quite different, or they may vanish.", "r²SCAN puts the filled 5f levels of uranium too high and the empty ones too low, so the real gap may be much wider than r²SCAN's.", "With spin–orbit coupling a gap in r²SCAN is usually too narrow, so it needn't be nearer the real one than the gap without.", "r²SCAN can choose the wrong magnetic order, or give one to a crystal that really has none."], "caution": "Some of these results are doubtful; see the notes after them.", "structure": {"cell": {"a": 4.107, "b": 13.621, "c": 10.648}, "sites": [["Li", "4c", 0, 0.4531, 0.25], ["Tl", "4c", 0, 0.7295, 0.25], ["U", "4a", 0, 0, 0], ["S", "4c", 0, 0.051, 0.25], ["S", "8f", 0, 0.3756, 0.0484]], "relaxed_in": "r²SCAN", "starting_structure": "a calculated one from the Open Quantum Materials Database"}, "values": {"refractive_index_at_long_wavelengths": 2.36, "electronic_permittivity": 5.55, "refractive_index_at_589_nm": 2.5, "refractive_index_at_589_nm_by_polarisation": {"along a": 2.63, "along b": 2.37, "along c": 2.5}, "birefringence_at_long_wavelengths": 0.185, "birefringence_at_589_nm": 0.261, "abbe_number": null, "onset_of_direct_absorption_at_1_per_μm_eV": 2.51, "onset_above_band_gap_eV": 0.37, "onset_of_direct_absorption_at_10_per_μm_eV": 3.12, "direct_absorption_at_589_nm_per_μm": 0, "efficiency_of_an_ideal_solar_cell_0.5_μm_thick_by_direct_absorption_percent": 11.2}, "ground_state": {"method": "r²SCAN", "program": "dft", "energy_above_hull_meV_per_atom": 10, "magnetic_order": "ferromagnetic", "kind_of_order_is_decided_in_this_method": false}, "notes_on_the_results": {"notes": ["Spin–orbit coupling takes much of r²SCAN's gap, so this spectrum, which lacks it, may be far from the real one.", "Every transition is moved up by 1.78 eV, which makes the least direct gap 2.29 eV, as in HSE06. The band gap in HSE06 is 2.14 eV, and without phonons nothing is absorbed between the two.", "The transition across r²SCAN's least direct gap, at the zone-boundary point k = (0.5, 0.5, 0), is forbidden or nearly so: its Kane energy 2|p|²/m is under 0.01 eV. The first transition at that point whose mean Kane energy is 1 eV or more lies 2.36 eV higher.", "Some polarisation reaches 1 per μm at 2.46 eV, and at 2.55 eV all of them do, a spread of 0.09 eV. By axis, it is first reached at 2.52 eV along a, 2.49 eV along b and 2.53 eV along c.", "Up to 9 eV, the mean ε₂, smoothed by 0.1 eV, has peaks of 1.6 at 3.0 eV and 11 at 6.9 eV.", "The mean index rises by 0.2235 from 656 to 486 nm, for an Abbe number of 6.7, which doesn't count, since the crystal absorbs at or near those wavelengths.", "Sunlight (AM1.5G) offers 11.6 mA/cm² above the band gap of 2.14 eV, of which a film 500 nm thick on a mirror, with no reflection at its front, absorbs 6.7 by direct transitions. With only the radiative loss of a perfect absorber with that gap, a film's efficiency would be 11.2%. That is as uncertain as the absorption near the edge.", "The shift exceeds the gap that it corrects, so the strength of the absorption near the edge is uncertain. Where that absorption is strong, the index is uncertain too, even at long wavelengths. In a magnet one shift for all transitions is crude, and those within an ion's own shell, which colour many such crystals, are missing. Its magnetic order, with its orbitals, has less symmetry than the given structure, and so adds to any difference between polarisations. Domains, or warmth, would average that part out. With Tl and uranium, spin–orbit coupling could lower the edge by anything from almost nothing to about 1.2 eV, and no value from this spectrum is corrected for that. If p, d or f levels of Tl and uranium form a band edge, spin–orbit coupling mixes them, which can brighten a weak or forbidden transition, though not one that parity forbids, and can shrink the spread between polarisations. r²SCAN misplaces the f levels of uranium, so the transitions from or to them are unreliable.", "The order of its spins splits polarisations that the given structure makes alike, so the spread of the onsets is unsure, and the birefringence may owe something to that order.", "The remaining notes are on the crystal's structure and ground state.", "The magnetic order is undecided, since an order that lay near or below parallel spins in rougher runs has no final run on this structure.", "A distortion to a lower symmetry shifts atoms by up to 0.02 Å, which is averaged out in the structure that is given."]}, "run_times": {"this_property": ["HSE06 single point with band energies, 2 runs (12 atoms, 24 k-points, bands at 6 k-points, spin-polarised): 10 to 12 min each on 16 vCPUs (Intel Xeon).", "PBEsol+U single point, 2 runs (12 atoms, 8 k-points, spin-polarised): 17 to 58 s each on 4 vCPUs (Intel Xeon).", "PBEsol+U search for the lowest filling of the orbitals (12 atoms, 8 k-points, spin-polarised, light settings): 3.5 min on 4 vCPUs (Intel Xeon).", "r²SCAN single point with independent-particle optics, 2 runs (12 atoms, 144 k-points, spin-polarised): 6.3 min (1 k-point for the optics, 43 empty bands) and 13 min (79 empty bands, k·p interpolation between the k-points) on 16 vCPUs (Intel Xeon).", "Together these used 11 vCPU-hours."]}}